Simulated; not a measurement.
{"formula": "SrCu2Au3", "space_group": "P6/mmm", "property": "Bader charges", "method": {"name": "r²SCAN, with Bader's analysis of the density", "program": "our DFT code", "known_error": "In our tests on over 100 crystals, our DFT code's and VASP's mean charges of an element differed by 0.01 e in the median, and by about 0.3 e at most, in perchlorates, where our DFT code's match a calculation with all the electrons."}, "notes": ["A Bader charge is not an oxidation state: in a salt it's usually smaller, and in an alloy it also counts how the atoms share the space.", "Our own script averages the atoms' charges, and gives any maximum of the density on a bond between two like atoms of a non-metal or metalloid to those atoms.", "Electrons between the atoms, as in an electride, count as an atom's unless the density has a maximum there.", "The values leave out spin–orbit coupling."], "values": {"mean_charges_e": {"Sr": 1.47, "Cu": 0.13, "Au": -0.58}, "mean_basin_volumes_Å3": {"Sr": 18.8, "Cu": 13.7, "Au": 22.8}}, "structure": {"cell": {"a": 5.672, "c": 4.115}, "sites": [["Sr", "1a", 0, 0, 0], ["Cu", "2c", "1/3", "2/3", 0], ["Au", "3g", 0.5, 0, 0.5]], "relaxed_in": "r²SCAN", "starting_structure": "a calculated one from the Open Quantum Materials Database"}, "ground_state": {"method": "r²SCAN", "program": "our DFT code", "energy_above_hull_meV_per_atom": 46, "magnetic_order": "none"}, "run_times": {"this_property": ["Our DFT code, r²SCAN single point with Bader charges (6 atoms, 972 k-points): 17 s on 4 vCPUs (AMD EPYC)."]}}